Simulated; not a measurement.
{"formula": "SrSnTe2", "space_group": "R-3m", "property": "band gap under pressure", "method": {"name": "r²SCAN+rVV10, from cells of slightly less and more volume with the shape and atoms relaxed, at 0 K", "program": "dft", "known_error": "In our tests of r²SCAN on nine mostly stiff crystals without moments, the gap's dE/d ln V was on average 1.0 eV from the measured one and its dE/dP 7 meV per GPa, though a soft crystal's error per GPa can be many times that."}, "notes": ["The slopes leave out spin–orbit coupling, which can change them.", "The remaining notes are on the crystal's structure and ground state.", "The gap in r²SCAN+rVV10 is typically 20 to 30% too narrow, by our tests.", "With spin–orbit coupling a gap in r²SCAN+rVV10 is usually too narrow, so it needn't be nearer the real one than the gap without."], "caution": "Some of these results are doubtful; see the notes after them.", "values": {"gap_slope_with_pressure_meV_per_GPa": -17.5, "gap_slope_with_log_volume_eV": 0.71, "least_direct_gap_slope_with_log_volume_eV": 0.71, "hydrostatic_bulk_modulus_GPa": 40.4}, "structure": {"cell": {"a": 4.603, "c": 22.794}, "sites": [["Sr", "3a", 0, 0, 0], ["Sn", "3b", 0, 0, 0.5], ["Te", "6c", 0, 0, 0.2462]], "relaxed_in": "r²SCAN+rVV10", "starting_structure": "a calculated one from the Alexandria database"}, "ground_state": {"method": "r²SCAN+rVV10", "program": "dft", "energy_above_hull_meV_per_atom": 60, "band_gap_eV": 1.44, "band_gap_with_spin_orbit_eV": 1.27, "magnetic_order": "none"}, "notes_on_the_results": {"notes": ["With 2% less and more volume (steps of 0.02 in ln V), and the shape and atoms relaxed, the pressure changes by +0.84 and −0.77 GPa, which is a bulk modulus of 40.4 GPa. Each 1% of volume changes a by 0.36% and c by 0.27%.", "The r²SCAN+rVV10 gap changes by −16 meV when squeezed and by +13 meV when stretched, so dE/d ln V is 0.71 eV and dE/dP is −17.5 meV per GPa.", "The gap stays direct, so the least direct gap has nearly the same slope.", "A slope of under 1 eV in the volume is within the method's error, so even its sign is unsure.", "The remaining notes are on the crystal's structure and ground state.", "Another structure of this formula, one from OQMD in space group P4/mmm, lies 29 meV per atom below the crystal."]}, "run_times": {"this_property": ["r²SCAN+rVV10 relaxation in a fixed cell, 5 runs (4 atoms, 256 k-points): from 14 s (2 steps) to 14 s (1 step) on 4 vCPUs (Intel Xeon), summing to 70 s.", "r²SCAN+rVV10 single point with band energies, 3 runs (4 atoms, 64 k-points, bands at 39 k-points): 12 to 14 s each on 4 vCPUs (Intel Xeon), summing to 40 s.", "Together these used 7.3 vCPU-minutes."]}}